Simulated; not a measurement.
{"formula": "Fr2NbAtBr5", "space_group": "I4mm", "property": "band gap", "method": {"name": "HSE06, without phonons or spin–orbit coupling", "program": "dft", "known_error": "In our one test on a magnet of a 4d or 5d metal HSE06's gap was about 2 eV wider than the measured one, and in 44 magnetic insulators of 3d metals it missed by 0.7 eV on average."}, "notes": ["Spin–orbit coupling, which is left out, may change this gap.", "An atomic sphere holds only a third to three quarters of a 4d or 5d ion's spin.", "Coordinates of k are in the reciprocal axes of the conventional cell.", "The remaining notes are on the crystal's structure and ground state.", "Nearly all the compounds of At and Fr from which the hull is built are copies of like elements' compounds, so a missing competing phase is likelier than usual.", "Spin–orbit coupling, left out unless a result names it, is strong in At. In our r²SCAN tests it raised four astatides' formation energies by 0.2 eV per At atom, lowered KAtF₄'s by as much, and narrowed the astatides' gaps by up to 0.9 eV.", "r²SCAN+rVV10 can choose the wrong magnetic order, or give one to a crystal that really has none."], "caution": "The crystal's structure or ground state is in some doubt; see the notes after the results.", "structure": {"cell": {"a": 7.855, "c": 10.919}, "sites": [["Fr", "4b", 0, 0.5, 0], ["Nb", "2a", 0, 0, 0.2494], ["At", "2a", 0, 0, 0.5161], ["Br", "2a", 0, 0, 0.0107], ["Br", "8c", 0.2323, 0.2323, 0.2517]], "relaxed_in": "r²SCAN+rVV10", "starting_structure": "a guess, made by putting other elements into another crystal's structure, with its cell estimated from like compounds, by learned potentials and a fit to DFT's volumes"}, "values": {"band_gap_eV": 1.16, "gap_type": "direct", "valence_top_at": "zone-boundary point k = (0, 0, 1)", "conduction_bottom_at": "zone-boundary point k = (0, 0, 1)", "least_direct_gap_eV": 1.16, "band_gap_with_spin_orbit_eV": null, "sizes_of_the_largest_moments_within_atomic_spheres_μB": {"Nb": 0.7}}, "ground_state": {"method": "r²SCAN+rVV10", "program": "dft", "energy_above_hull_meV_per_atom": 11, "band_gap_eV": 0.14, "band_gap_with_spin_orbit_eV": 0.14, "magnetic_order": "ferromagnetic"}, "notes_on_the_results": {"notes": ["Both edges belong to the majority spin.", "HSE06 with spin–orbit coupling isn't set up here for magnets. The change that the coupling makes in r²SCAN+rVV10 would leave a gap of 1.16 eV, but what it does to this partly filled shell there needn't hold in HSE06.", "The remaining notes are on the crystal's structure and ground state.", "A distortion to a lower symmetry shifts atoms by up to 0.02 Å, which is averaged out in the structure that is given."]}, "run_times": {"this_property": ["HSE06 single point with band energies, 2 runs (9 atoms, 3×3×3 k-mesh, spin-polarised): 60 s (bands at 5 k-points) and 76 s (bands at 4 k-points) on 32 vCPUs (Intel Xeon)."]}}